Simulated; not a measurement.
{"material": "amorphous SiO₂/largely crystalline HfO₂ with an oxide layer of 50% La and 50% Lu, at 10.9×10¹⁴ cations/cm²", "family": "thinner and thicker dipole layers between amorphous silica and largely crystalline hafnia", "design": {"dopant": "La", "codopant": "Lu", "share": 50, "cations": 12}, "added_cations_1e14_per_cm2": {"La": 5.44, "Lu": 5.44}, "method": "Learned potentials made this structure. NEP89 quenched the two films, and PET-MAD relaxed them, and then, with every mass set to 25 u, melted the middle of the stack at 5000 K, held it at 3200 K for 4.5 ps, cooled it to 1400 K in 9 ps and then to 100 K, and relaxed it. r²SCAN at 500 eV (PAW, Γ point, dipole correction) then relaxed it for up to 12 steps, towards 0.12 eV/Å. Atoms tagged 0 stayed where the potentials put them, and those tagged 2 moved as one body. The undoped stacks' and crystalline oxides' values were calculated beforehand in the DFT code, with the same PAW files. A threshold shift is the vacuum step of a blank, which is the same stack with a layer of HfO₂, less this stack's. The blank's layer has as many cations as this one. What HSE06 adds to the blank is taken from a blank with eight. No cell was tested for whether bonds still join the silica to the hafnia.", "check_against_measurements": "At this dose the method failed its check. With La, Al and Y, mean shifts from the blank were 0.37 V off, where predicting no shift gives 0.29, though the three came out in the measured order. From the stack with no layer, which wasn't the check's zero, they were 0.20 V off. The measured values were interpolated or scaled from other doses, and the other elements and quantities are unchecked at this one. Measured with La alone, in other stacks: −55 mV for each 10¹⁴/cm² (Suarez-Segovia et al., IEEE Electron Device Letters), and −0.35 V from a cap of unknown dose (Sato et al., VLSI Symposium 2008). No measured shift was compared for Lu.", "limits": "There is no silicon channel, gate metal or fixed charge, and the layer was put at the interface by hand. The potentials have no explicit long-range electrostatics. PET-MAD's energies favour large dipoles more than r²SCAN's do, so it probably exaggerates differences between layers. The slab's free faces can set its gap. The melt's height is fixed by an assumed volume for each oxide, which the added thickness mostly repeats.", "note": "This is one small glass. Its step scatters from glass to glass by 0.6 to 1.2 V, depending on the layer, so only the mean of many is a prediction. A state's shares are as the DFT code divides it among the atoms, and another division would give other shares.", "zero_of_the_shifts": "The blank only adds HfO₂ to HfO₂, which should shift nothing, yet its vacuum step lies 0.41 ± 0.05 V from that of the stack with no layer, for an unknown cause. So the zero of these shifts is unsure by about that much, and those from the blank were mostly more negative than the measured ones.", "threshold_shift_of_all_cells_V": {"mean": -0.626, "standard_error": 0.07, "cells": 127, "mean_from_the_stack_with_no_layer": -0.213}, "r2SCAN": {"vacuum_step_hafnia_less_silica_eV": -1.318, "slab_gap_eV": 4.186, "highest_filled_state_shares": {"Si": 0.0, "O": 0.87, "Hf": 0.01, "Lu": 0.09, "La": 0.03}, "lowest_empty_state_shares": {"Si": 0.0, "O": 0.4, "Hf": 0.6, "Lu": 0.0, "La": 0.0}, "threshold_shift_V": -0.827, "largest_force_left_eV_per_angstrom": 0.095, "dopants": {"La": {"effective_coordination_number": 5.11, "oxygen_bond_angstrom": 2.409, "share_of_its_oxygens_on_Si": 0.41, "share_of_its_oxygens_on_Hf": 0.48}, "Lu": {"effective_coordination_number": 4.96, "oxygen_bond_angstrom": 2.178, "share_of_its_oxygens_on_Si": 0.42, "share_of_its_oxygens_on_Hf": 0.38}}, "Si_O_Si_bridges": 40, "oxygens_on_one_Si": 16, "O_O_bonds": 0}, "structure_from_the_learned_potentials": {"cell_angstrom": [10.5, 10.5, 30.0], "elements": "Si O O Si O O Si O O O O O O O O O O O Si Si O Si O O O O Si Si O O Si O O Si Si O Si O Si Si O O O O Si Si O O O O O O O Si Si O O O Si Si Si O O Si O O O Si O O O Si O Hf Hf O Hf O O O Hf O O Hf O O O O O O Hf Hf Hf O O O O Hf O Hf Hf O O Hf Hf O O Hf O Hf Hf O Hf O Hf O Hf O O O O O Hf O O Hf O O O Hf O O O O O O O O O O O Hf O Hf O O O Lu O O Lu O Lu O O La Lu O La O Lu O La O O La O O O La La O O Lu", "tags": "110110010111001001101111011001000100010100000111100100100011011010001010111222122112212221121211222211121221122221121111221122121121211221221112111111111111111111111111111111", "positions_angstrom": [[3.736, 9.899, 11.336], [3.235, 6.423, 9.761], [6.627, 9.704, 5.185], [10.493, 1.051, 10.894], [7.088, 7.545, 12.12], [6.718, 4.893, 7.379], [4.509, 2.993, 8.092], [5.87, 2.911, 8.937], [7.6, 8.615, 7.476], [1.155, 1.266, 12.038], [3.278, 4.275, 17.432], [0.248, 10.273, 9.928], [5.556, 5.339, 5.041], [1.045, 4.351, 5.702], [3.92, 9.845, 9.697], [8.348, 3.036, 8.042], [1.243, 9.675, 5.316], [7.406, 4.64, 10.003], [1.718, 6.363, 10.514], [0.204, 8.68, 6.092], [5.425, 2.379, 18.938], [8.918, 10.484, 12.996], [2.515, 9.171, 12.04], [1.007, 7.704, 9.962], [4.457, 6.346, 7.161], [9.056, 8.146, 9.54], [3.019, 5.804, 16.753], [7.862, 9.688, 6.261], [9.864, 2.401, 6.005], [0.971, 4.961, 10.035], [4.021, 10.445, 8.201], [7.293, 3.114, 5.594], [2.915, 6.08, 5.068], [1.07, 3.397, 9.613], [3.371, 5.82, 8.224], [4.822, 3.277, 6.512], [7.117, 3.914, 8.622], [9.114, 0.856, 11.668], [1.555, 5.878, 5.958], [6.661, 9.074, 11.696], [3.652, 4.265, 8.641], [3.831, 10.454, 5.081], [1.917, 5.953, 7.539], [3.85, 1.557, 8.291], [6.113, 4.17, 6.04], [2.57, 2.093, 11.808], [6.45, 7.187, 9.399], [5.802, 4.792, 13.284], [7.371, 9.957, 12.88], [1.891, 1.73, 5.934], [5.171, 9.845, 7.22], [2.383, 2.736, 10.316], [8.015, 0.734, 6.75], [0.844, 2.901, 6.438], [6.93, 4.78, 14.482], [9.223, 9.119, 5.584], [2.683, 10.059, 7.366], [0.941, 3.118, 8.052], [0.017, 8.775, 9.279], [7.488, 8.346, 9.09], [2.395, 0.167, 5.879], [7.058, 9.538, 10.186], [3.339, 5.569, 15.187], [8.362, 2.306, 6.571], [1.534, 6.424, 17.01], [4.749, 7.971, 5.162], [0.517, 7.113, 5.7], [4.431, 6.442, 5.547], [7.145, 6.258, 15.217], [0.293, 8.938, 7.699], [10.338, 2.533, 10.237], [5.069, 9.499, 5.62], [7.948, 2.004, 19.23], [6.533, 2.027, 20.791], [9.199, 0.293, 19.485], [3.814, 9.069, 23.139], [4.931, 7.321, 23.428], [6.296, 0.318, 24.9], [10.386, 7.347, 21.235], [3.812, 5.574, 23.14], [4.929, 0.32, 23.425], [7.896, 9.137, 19.092], [5.263, 5.553, 19.333], [7.595, 9.063, 24.529], [3.814, 2.072, 23.138], [0.659, 3.881, 15.406], [9.064, 5.567, 23.14], [6.34, 2.064, 22.942], [8.739, 0.314, 24.951], [10.327, 5.535, 19.316], [9.125, 7.418, 19.44], [2.346, 9.068, 24.533], [1.108, 5.716, 20.892], [3.49, 3.822, 24.952], [10.495, 2.079, 19.312], [5.288, 8.68, 19.268], [8.739, 3.812, 24.95], [4.929, 3.823, 23.426], [8.744, 7.316, 24.957], [7.591, 2.063, 24.526], [8.473, 0.106, 16.002], [2.47, 0.226, 20.802], [2.636, 2.46, 19.448], [2.343, 2.07, 24.528], [3.863, 7.15, 19.693], [1.047, 3.82, 24.902], [9.066, 9.063, 23.139], [1.398, 9.043, 20.835], [8.869, 3.75, 17.553], [10.183, 7.315, 23.431], [10.179, 3.815, 23.426], [1.094, 9.059, 22.949], [7.594, 5.564, 24.529], [5.259, 0.367, 21.137], [6.584, 9.117, 20.814], [3.495, 7.322, 24.959], [1.296, 1.87, 20.854], [7.789, 5.947, 19.01], [9.784, 0.236, 17.429], [2.212, 0.22, 17.264], [6.342, 9.062, 22.945], [6.302, 7.316, 24.902], [4.073, 3.875, 19.387], [2.726, 5.307, 19.86], [6.297, 3.818, 24.9], [2.343, 5.571, 24.532], [2.546, 8.627, 19.055], [1.09, 2.064, 22.944], [7.734, 7.427, 21.073], [9.231, 3.752, 19.525], [6.342, 5.566, 22.944], [10.432, 0.334, 21.262], [1.092, 5.564, 22.946], [0.224, 3.802, 21.25], [5.066, 3.669, 21.246], [3.49, 0.322, 24.95], [9.063, 2.063, 23.136], [9.644, 7.627, 17.471], [1.052, 7.315, 24.907], [1.048, 0.32, 24.901], [7.764, 0.308, 21.025], [6.661, 5.708, 20.772], [5.178, 7.258, 21.322], [10.18, 0.314, 23.427], [2.727, 3.275, 12.877], [7.72, 3.909, 20.886], [10.214, 6.582, 14.167], [1.077, 8.688, 17.333], [0.026, 9.131, 19.371], [4.031, 6.842, 17.516], [6.898, 2.866, 17.374], [1.693, 6.3, 12.114], [1.209, 8.106, 13.352], [3.294, 1.998, 15.468], [2.445, 7.345, 21.211], [6.172, 7.888, 17.077], [4.102, 3.769, 14.527], [3.764, 0.992, 11.796], [3.99, 0.143, 18.839], [4.781, 9.599, 16.666], [8.326, 7.574, 13.906], [6.934, 1.024, 16.603], [1.544, 2.46, 17.017], [9.802, 9.119, 13.07], [8.435, 4.411, 14.002], [9.809, 5.611, 16.445], [1.77, 8.917, 15.214], [6.166, 3.813, 15.587], [9.139, 0.891, 14.304], [0.256, 4.389, 13.336], [5.844, 5.803, 11.023], [7.849, 8.821, 15.545], [5.074, 9.196, 11.942], [3.306, 10.374, 15.486]]}, "structure_after_r2SCAN": {"cell_angstrom": [10.5, 10.5, 30.0], "elements": "Si O O Si O O Si O O O O O O O O O O O Si Si O Si O O O O Si Si O O Si O O Si Si O Si O Si Si O O O O Si Si O O O O O O O Si Si O O O Si Si Si O O Si O O O Si O O O Si O Hf Hf O Hf O O O Hf O O Hf O O O O O O Hf Hf Hf O O O O Hf O Hf Hf O O Hf Hf O O Hf O Hf Hf O Hf O Hf O Hf O O O O O Hf O O Hf O O O Hf O O O O O O O O O O O Hf O Hf O O O Lu O O Lu O Lu O O La Lu O La O Lu O La O O La O O O La La O O Lu", "tags": "110110010111001001101111011001000100010100000111100100100011011010001010111222122112212221121211222211121221122221121111221122121121211221221112111111111111111111111111111111", "positions_angstrom": [[3.712, 9.903, 11.304], [3.24, 6.45, 9.739], [6.627, 9.704, 5.185], [10.516, 1.081, 10.865], [7.026, 7.557, 12.069], [6.718, 4.893, 7.379], [4.509, 2.993, 8.092], [5.866, 2.921, 8.937], [7.6, 8.615, 7.476], [1.16, 1.322, 12.027], [3.349, 4.286, 17.213], [0.321, 10.327, 9.88], [5.556, 5.339, 5.041], [1.045, 4.351, 5.702], [3.913, 9.82, 9.678], [8.348, 3.036, 8.042], [1.243, 9.675, 5.316], [7.424, 4.627, 10.005], [1.728, 6.385, 10.476], [0.204, 8.68, 6.092], [5.592, 2.322, 18.747], [8.896, 10.436, 12.885], [2.467, 9.205, 11.984], [0.984, 7.715, 9.96], [4.457, 6.346, 7.161], [9.044, 8.247, 9.566], [3.098, 5.835, 16.57], [7.862, 9.688, 6.261], [9.864, 2.401, 6.005], [0.976, 4.987, 10.001], [4.021, 10.445, 8.201], [7.293, 3.114, 5.594], [2.915, 6.08, 5.068], [1.068, 3.418, 9.602], [3.371, 5.82, 8.224], [4.822, 3.277, 6.512], [7.117, 3.914, 8.622], [9.115, 0.824, 11.574], [1.555, 5.878, 5.958], [6.602, 9.088, 11.664], [3.652, 4.265, 8.641], [3.831, 10.454, 5.081], [1.917, 5.953, 7.539], [3.85, 1.557, 8.291], [6.113, 4.17, 6.04], [2.594, 2.108, 11.766], [6.476, 7.152, 9.367], [5.851, 4.726, 13.212], [7.322, 10.01, 12.802], [1.891, 1.73, 5.934], [5.171, 9.845, 7.22], [2.384, 2.75, 10.28], [8.015, 0.734, 6.75], [0.844, 2.901, 6.438], [6.991, 4.686, 14.396], [9.223, 9.119, 5.584], [2.683, 10.059, 7.366], [0.941, 3.118, 8.052], [0.02, 8.819, 9.28], [7.473, 8.352, 9.085], [2.395, 0.167, 5.879], [6.961, 9.537, 10.143], [3.473, 5.664, 15.015], [8.362, 2.306, 6.571], [1.628, 6.472, 16.818], [4.749, 7.971, 5.162], [0.517, 7.113, 5.7], [4.431, 6.442, 5.547], [7.199, 6.158, 15.144], [0.293, 8.938, 7.699], [10.335, 2.582, 10.253], [5.069, 9.499, 5.62], [8.118, 1.972, 19.11], [6.678, 1.966, 20.629], [9.336, 0.232, 19.348], [3.952, 9.0, 22.963], [5.07, 7.251, 23.252], [6.435, 0.248, 24.724], [10.518, 7.245, 21.082], [3.951, 5.505, 22.964], [5.068, 0.25, 23.25], [8.033, 9.05, 18.955], [5.485, 5.518, 19.088], [7.733, 8.994, 24.353], [3.952, 2.002, 22.962], [0.806, 3.891, 15.224], [9.203, 5.497, 22.964], [6.479, 1.994, 22.766], [8.877, 0.244, 24.775], [10.616, 5.476, 19.095], [9.268, 7.311, 19.322], [2.485, 8.998, 24.357], [1.296, 5.65, 20.715], [3.628, 3.752, 24.776], [10.654, 1.994, 19.141], [5.401, 8.655, 19.085], [8.877, 3.743, 24.774], [5.067, 3.753, 23.25], [8.882, 7.246, 24.781], [7.73, 1.994, 24.35], [8.652, -0.051, 15.879], [2.59, 0.181, 20.622], [2.8, 2.446, 19.283], [2.482, 2.001, 24.352], [4.005, 7.112, 19.526], [1.186, 3.751, 24.726], [9.204, 8.994, 22.963], [1.534, 8.991, 20.671], [9.152, 3.579, 17.371], [10.321, 7.246, 23.255], [10.317, 3.746, 23.251], [1.233, 8.989, 22.773], [7.732, 5.495, 24.353], [5.39, 0.3, 20.975], [6.705, 9.04, 20.624], [3.634, 7.253, 24.783], [1.436, 1.834, 20.665], [8.135, 5.541, 19.043], [9.983, 0.1, 17.288], [2.286, 0.192, 17.129], [6.481, 8.992, 22.769], [6.44, 7.246, 24.726], [4.247, 3.851, 19.103], [2.966, 5.246, 19.764], [6.436, 3.749, 24.724], [2.482, 5.501, 24.356], [2.659, 8.583, 18.9], [1.229, 1.994, 22.768], [7.819, 7.309, 20.839], [9.346, 3.772, 19.408], [6.48, 5.496, 22.768], [10.569, 0.278, 21.096], [1.23, 5.495, 22.77], [0.346, 3.751, 21.071], [5.24, 3.678, 21.038], [3.628, 0.252, 24.774], [9.202, 1.993, 22.96], [9.659, 7.553, 17.348], [1.191, 7.245, 24.731], [1.186, 0.25, 24.725], [7.894, 0.232, 20.858], [6.77, 5.532, 20.641], [5.306, 7.179, 21.148], [10.318, 0.245, 23.251], [2.806, 3.303, 12.801], [7.88, 3.756, 20.866], [10.246, 6.527, 14.024], [1.135, 8.685, 17.209], [0.118, 9.02, 19.256], [4.122, 6.816, 17.382], [7.138, 2.745, 17.217], [1.757, 6.295, 12.066], [1.173, 8.092, 13.265], [3.289, 1.975, 15.349], [2.581, 7.297, 21.046], [6.196, 7.917, 16.856], [4.135, 3.758, 14.502], [3.77, 0.998, 11.741], [4.084, 0.131, 18.677], [4.817, 9.592, 16.439], [8.341, 7.447, 13.779], [7.146, 0.862, 16.539], [1.506, 2.404, 16.907], [9.742, 9.043, 12.91], [8.488, 4.331, 13.896], [9.918, 5.549, 16.311], [1.714, 8.959, 15.086], [6.247, 3.695, 15.492], [9.224, 0.807, 14.198], [0.308, 4.36, 13.166], [5.81, 5.768, 10.998], [7.91, 8.732, 15.371], [5.023, 9.197, 11.951], [3.307, 10.372, 15.296]]}, "run_times": ["melt and quench of 2 cells with the learned potential PET-MAD, 64 runs (174 atoms): 2,757 to 5,370 s each on 4 vCPUs (AMD EPYC, Intel Xeon).", "r²SCAN relaxation, 128 runs (174 atoms): 119 to 1,285 s each on 16 vCPUs (AMD EPYC, Intel Xeon).", "HSE06 single point, 3 runs (174 atoms): 583 to 1,109 s each on 16 vCPUs (AMD EPYC, Intel Xeon)."]}